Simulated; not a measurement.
{"formula": "WFeNi14", "space_group": "P4/mmm", "property": "orbital make-up of the electronic states", "method": {"name": "r²SCAN, with Löwdin's projections of the states", "program": "our DFT code", "known_error": "In our tests on 61 crystals, our DFT code and VASP agreed within 0.05 eV on a centre and 1 point on a share nine times in ten, but another choice of orbitals often changes a share by 10 to 60% of itself, and typically moves a centre by 0.1 eV, or by 0.3 for an early metal's d and 0.7 for a metal's p."}, "notes": ["Our DFT code projects the states on free atoms' orbitals, made orthogonal by Löwdin's method, and our own script averages over energy, so counts and shares are approximate.", "A shell's centre is the mean energy of the middle 80% of its filled states, over all its element's atoms, and its marks are the means around their 10% and 90% points. Its count includes its share of the bonds, so a formally empty shell has one too.", "Energies are from the Fermi level, and states are counted down to −12 eV, or −17 for W 5d. A shell may have gaps between its marks, so its centre is a mean and needn't be a level. Weight in a distant band can pull a mark far out, and the centre too.", "Densities of states are of both spins, and are converged to about 5%, except beside narrow peaks and in dips. Those at the Fermi level are averaged over about 0.1 eV, so beside a steep edge they take in its tail.", "The rest of the states lies in shells that aren't named, such as most elements' outer s, or in no orbital, as between the atoms. Most metals' empty p shells aren't projected on, so their neighbours' counts and shares take in part of that weight.", "These states are calculated without spin–orbit coupling, which would split W 5d.", "The remaining notes are on the crystal's structure and ground state.", "r²SCAN puts the magnetic metals Cr, Fe and Co too low in energy beside many of their compounds, so one that has been made can seem unstable, most of all where that element is among its competing phases.", "r²SCAN can give a metal moments that are too large, or that the real one lacks, and can choose the wrong order."], "values": {"filled_shells": {"W 5d": {"electrons_per_atom": 5.1, "centre_eV": -3.82, "lower_mark_eV": -5.6, "upper_mark_eV": -0.9}, "Fe 3d": {"electrons_per_atom": 6.5, "centre_eV": -3.79, "lower_mark_eV": -5.5, "upper_mark_eV": -1.3}, "Ni 3d": {"electrons_per_atom": 8.8, "centre_eV": -2.3, "lower_mark_eV": -4.3, "upper_mark_eV": -0.8}}, "states_at_the_fermi_level_per_eV_per_atom": 1.09, "mean_states_per_eV_per_atom_in_ranges_from_the_fermi_level": {"−1.5 to 0 eV": 1.66, "−0.3 to 0 eV": 1.06, "0 to 0.3 eV": 0.93, "0 to 1.5 eV": 0.8}, "shares_at_the_fermi_level_percent": {"Ni 3d": 89, "W 5d": 4, "Fe 3d": 2, "the rest": 5}, "states_at_the_fermi_level_per_eV_per_atom_of_its_element": {"W 5d": 0.66, "Fe 3d": 0.38, "Ni 3d": 1.1}}, "structure": {"cell": {"a": 4.99, "c": 7.007}, "sites": [["W", "1a", 0, 0, 0], ["Fe", "1c", 0.5, 0.5, 0], ["Ni", "1b", 0, 0, 0.5], ["Ni", "1d", 0.5, 0.5, 0.5], ["Ni", "2e", 0, 0.5, 0.5], ["Ni", "2f", 0, 0.5, 0], ["Ni", "8r", 0.2513, 0.2513, 0.253]], "relaxed_in": "r²SCAN", "starting_structure": "a calculated one from the Alexandria database"}, "ground_state": {"method": "r²SCAN", "program": "our DFT code", "energy_above_hull_meV_per_atom": 43, "magnetic_order": "ferromagnetic"}, "notes_on_the_results": {"notes": ["Within 1.5 eV of the Fermi level the density of states, per eV and atom and averaged over about 0.1 eV, is highest (2.89) at −1.05 eV. Within 1.5 eV of the Fermi level it is lowest (0.48) at the upper end of that range."]}, "run_times": {"this_property": ["Our DFT code, r²SCAN single point with density of states (16 atoms, 245 k-points, 1,690-point k-mesh for the density of states, spin-polarised): 45 s on 16 vCPUs (AMD EPYC)."]}}